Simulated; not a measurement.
{"formula": "SrFe2OS2", "space_group": "Pmmn", "property": "surface energy and band edges", "of": {"face": "(0 3 1)", "termination": "half a plane of O, with 2 S at 0.28 Å beneath it as cut"}, "method": {"name": "r²SCAN on a slab, with HSE06 for the band edges that are marked so", "program": "dft", "known_error": "Magnets with a gap are untested, and on ten faces of other crystals ionisation energies were on average 0.8 eV too low in r²SCAN and 0.4 eV off in HSE06, and up to 1.7 and 1.1 too low."}, "notes": ["The slab was started in the crystal's magnetic order, and no other was tried at the face.", "The band edges given are the crystal's own.", "The surface stress is rough: in our test on one face of a metal, it went from 0.8 to 1.9 N/m with the mesh and the thickness.", "The moments are sizes, for each element's outermost atoms, however deep those lie. Each is within a sphere whose radius is about 0.4 of its atom's shortest bond, so a change in that bond at the face changes the value by that alone.", "The cut leaves half of one plane on each side, and a face that ends in a whole plane can have very different values.", "The cut breaks 12.3 Sr–S (3.11 to 3.18 Å), 2.5 Fe–O (1.87 Å) and 2.5 Fe–S (2.30 Å) bonds per nm², besides 2.5 Fe–Fe (2.68 to 2.81 Å) contacts, for the two new faces together.", "The slab's atoms weren't shaken in DFT, so any distortion that orders the orbitals at the face may have been missed. In our tests with a U on six faces whose ions have a choice of orbitals, shaking lowered two surface energies, by 12 and 23%.", "The slab is bare and stoichiometric. A learned potential (PET-OMat) chose its cut and starting positions, from which r²SCAN relaxed it, with its middle held. A reconstruction may have been missed.", "The remaining notes are on the crystal's structure and ground state.", "r²SCAN can choose the wrong magnetic order, or give one to a crystal that really has none."], "caution": "Some of these results are doubtful; see the notes after them.", "values": {"surface_energy_J_per_m2": 0.65, "ionisation_energy_eV": 4.51, "electron_affinity_eV": 4.02, "ionisation_energy_hse06_eV": 5.98, "electron_affinity_hse06_eV": 3.46, "work_function_eV": 4.28, "gap_at_face_eV": 0.0, "tensile_surface_stress_averaged_over_directions_N_per_m": 0.2, "outer_atoms_move_out_from_slab_middle_A": {"O": -0.17}, "moment_within_spheres_of_topmost_atoms_μB": {"Fe": 2.99}, "their_moment_within_spheres_in_the_crystal_μB": {"Fe": 2.92}}, "structure": {"origin_choice": 2, "cell": {"a": 3.857, "b": 9.212, "c": 6.323}, "sites": [["Sr", "2a", 0.25, 0.25, 0.0017], ["Fe", "4e", 0.25, 0.5704, 0.3847], ["O", "2b", 0.25, 0.75, 0.2462], ["S", "4e", 0.25, 0.5481, 0.7469]], "relaxed_in": "r²SCAN", "starting_structure": "a calculated one from the Materials Project", "slab": {"atoms": 144, "thickness_A": 16.6, "surface_cell": {"a": 7.71, "b": 21.09, "gamma": 89.0}}}, "ground_state": {"method": "r²SCAN", "program": "dft", "energy_above_hull_meV_per_atom": 0, "magnetic_order": "antiferromagnetic"}, "notes_on_the_results": {"notes": ["Relaxing moves S atoms by up to 2.6 Å, so the values are of a face that has rearranged, and may no longer end as it was cut.", "The slab has no gap. That may be because its faces have states of their own, but also because its d or f electrons have filled other orbitals than in the crystal, so all its values are doubtful.", "HSE06 was run on a mesh that is coarse for a slab with no gap, so its band edges are less sure.", "The remaining notes are on the crystal's structure and ground state.", "In its magnetic order, a distortion strains the crystal by up to 1.0% and shifts atoms by up to 0.05 Å, which is averaged out in the structure that is given.", "Without a U, the gap in r²SCAN of a compound with moments on an open d shell can be several times too narrow."]}, "run_times": {"this_property": ["The learned potential PET-OMat, first guess at the structure, which DFT may not use (24 atoms): 10 s on 4 vCPUs (AMD EPYC).", "The learned potential PET-OMat, screening and relaxations of candidate slabs, 3 runs (at most 96 atoms): from 65 s (1 face) to 4.4 min (13 faces) on 16 vCPUs, summing to 8.0 min.", "r²SCAN relaxation in a fixed cell, 7 runs (spin-polarised, cell with vacuum): from 80 s (72 atoms, 6 k-points, 6 steps) to 19 min (96 atoms, 6 k-points, 25 steps) on 16 vCPUs (AMD EPYC), summing to 44 min.", "r²SCAN relaxation in a fixed cell (144 atoms, 10 k-points, spin-polarised, cell with vacuum, 6 steps): 8.0 min on 32 vCPUs (AMD EPYC).", "r²SCAN single point, 12 runs (spin-polarised): from 27 s (24 atoms, 84 k-points) to 14 min (144 atoms, 21 k-points, cell with vacuum) on 16 vCPUs, summing to 50 min.", "HSE06 single point with band energies (24 atoms, 20 k-points, bands at 2 k-points, spin-polarised): 54 s on 16 vCPUs (AMD EPYC).", "r²SCAN single point with band energies (24 atoms, 20 k-points, bands at 1 k-point, spin-polarised): 24 s on 4 vCPUs (AMD EPYC).", "r²SCAN single point with band energies, 3 runs (spin-polarised): from 19 s (24 atoms, 54 k-points, bands at 1 k-point) to 20 min (120 atoms, 28 k-points, bands at 17 k-points, cell with vacuum) on 16 vCPUs (AMD EPYC), summing to 25 min.", "HSE06 single point, 3 runs (spin-polarised, cell with vacuum): from 7.7 min (72 atoms, 6 k-points) to 27 min (96 atoms, 3 k-points) on 32 vCPUs, summing to 56 min.", "Together these used 68 vCPU-hours.", "These runs were for 3 cuts of its faces together."]}}